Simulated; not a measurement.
{"formula": "KCa2PuO6", "space_group": "R3", "property": "relaxed structure and formation energy", "method": {"name": "r²SCAN+U (U = 1 eV on Pu)", "program": "dft", "known_error": "On 18 oxides and halides of Np and Pu in our tests, each left out of the fit of its elements' energies, it missed measured formation enthalpies by 0.04 eV per atom on average, but, partly against estimated enthalpies, it put some halides 0.05 to 0.27 too low."}, "notes": ["A learned potential took the relaxation's first steps, and DFT finished it. No distortion of lower symmetry was looked for, except any that an order of spins or orbitals brings, so the crystal may be unstable against one.", "The values with spin–orbit coupling rest on a further run, with no atom moved and the spins started along c. All the others leave it out.", "The hull is built from a list of measured and predicted phases of these elements, in the same method. Most of those were relaxed by a learned potential and then loosely by DFT, which in a few left the potential's cell as it was.", "The energies of the metals with a U, and of O₂, F₂ and Cl₂, each have a shift that is fitted to measured formation enthalpies.", "The density takes Pu's mass number as 244.", "A label such as Ca1 counts that element's sites, in the structure's order.", "The formation energy is relative to bcc K, fcc Ca, Pu's fitted energy and O₂'s fitted energy.", "Our list of phases has no other structure of this formula, so none was compared.", "The moments on plutonium are the spins alone, without the orbital moment, which opposes the spin and is usually as large or larger. The real moments on plutonium, and their order, may be quite different, or they may vanish.", "Plutonium has no stable isotope, so this crystal is radioactive.", "The formation energy isn't corrected for spin–orbit coupling.", "In our tests on NpO₂ and PuO₂, the gap in r²SCAN+U was 0.9 to 1.4 eV too narrow (against the measured gaps in McCleskey et al., J. Appl. Phys. 113, 013515, 2013).", "With spin–orbit coupling a gap in r²SCAN+U is usually too narrow, so it needn't be nearer the real one than the gap without.", "r²SCAN+U can choose the wrong magnetic order, or give one to a crystal that really has none."], "caution": "Some of these results are doubtful; see the notes after them.", "values": {"formation_energy_eV_per_atom": -2.73, "energy_above_hull_meV_per_atom": 50, "band_gap_eV": 2.36, "gap_is_direct": false, "least_direct_gap_eV": 2.42, "density_g_per_cm3": 4.85, "volume_Å3_per_atom": 15.73, "magnetic_order": "ferromagnetic", "kind_of_order_is_decided_in_this_method": false, "net_moment_μB_per_formula_unit": 1.0, "band_gap_with_spin_orbit_eV": 1.92, "dimensions_of_bonding": 3, "is_polar": true, "nearest_neighbours_Å": {"Pu–O": 1.99, "Ca–O": 2.29, "K–O": 2.53}, "neighbours": {"K": "6 O (3 at 2.53 and 3 at 2.86 Å) [KO₆ octahedron, uneven bonds, angles 77 to 107°]", "Ca1": "6 O (3 at 2.29 and 3 at 2.44 Å)", "Ca2": "6 O (3 at 2.33 and 3 at 2.50 Å) [CaO₆ octahedron, angles 65 to 103°]", "Pu": "6 O (3 at 1.99 and 3 at 2.03 Å) [PuO₆ octahedron, angles 85 to 96°]", "O1": "1 Pu at 2.03 Å, 2 Ca at 2.33 and 2.44 Å and 1 K at 2.86 Å", "O2": "1 Pu at 1.99 Å, 2 Ca at 2.29 and 2.50 Å and 1 K at 2.53 Å"}, "shortest_distances_of_other_pairs_Å": {"Ca–Pu": 3.21, "K–Ca": 3.31}, "lowest_mixture_of_other_formulas": [{"formula": "Ca3PuO6", "space_group": "R-3", "share_of_atoms": 0.667, "formation_energy_eV_per_atom": -3.153, "structure_is_by_analogy": true}, {"formula": "K2PuO4", "space_group": "I4/mmm", "share_of_atoms": 0.233, "formation_energy_eV_per_atom": -2.456, "structure_is_from": "the Materials Project"}, {"formula": "KO2", "space_group": "Immm", "share_of_atoms": 0.1, "formation_energy_eV_per_atom": -1.043, "structure_is_by_analogy": true}], "energy_above_that_mixture_meV_per_atom": 50}, "structure": {"cell": {"a": 5.892, "c": 15.699}, "sites": [["K", "3a", 0, 0, 0], ["Ca", "3a", 0, 0, 0.211], ["Ca", "3a", 0, 0, 0.7309], ["Pu", "3a", 0, 0, 0.5261], ["O", "9b", 0.0406, 0.3674, 0.1268], ["O", "9b", 0.0899, 0.7015, 0.2725]], "relaxed_in": "r²SCAN+U (U = 1 eV on Pu)", "before_relaxation": {"source": "a calculated one from the Alexandria database", "space_group": "R3", "cell": {"a": 5.943, "c": 15.924}, "sites": [["K", "3a", 0, 0, 0], ["Ca", "3a", 0, 0, 0.212], ["Ca", "3a", 0, 0, 0.732], ["Pu", "3a", 0, 0, 0.5275], ["O", "9b", 0.0396, 0.3687, 0.1286], ["O", "9b", 0.0911, 0.7036, 0.2735]]}}, "notes_on_the_results": {"notes": ["The lowest orders that were compared lie within 1 meV per magnetic atom of each other, so in this method the crystal would order only below about 10 K, if at all, unless other pairs of spins couple more strongly.", "Through its 6 O, Ca1 shares edges with 3 Pu, and corners with 6 Ca (Ca–O–Ca 119 to 139°). Through its 6 O, Ca2 shares a face with 1 Pu, and corners with 6 Ca (Ca–O–Ca 119 to 139°) and 3 Pu. Through its 6 O, Pu shares a face with 1 Ca, edges with 3 Ca, and corners with 3 Ca. That count leaves out K.", "The magnetic order is undecided, since the lowest states are too close to rank with confidence.", "Occupations of the f shells' natural orbitals, out of 1 for each spin, with U = 1 eV on Pu: Pu, majority 0.99, 0.52, 0.51 × 2, 0.22 × 3 and minority 0.36, 0.35 × 2, 0.20, 0.19 × 2, 0.01. These 5f orbitals are found without spin–orbit coupling, which would mix them, so the real states are combinations of them.", "The electrons with a U may settle in several states, and this is the lowest that a search found in this cell.", "The band gap runs from the top of the valence bands at the zone-boundary point k = (0, 0, 1.5) in the minority spin to the bottom of the conduction bands at a point near k = (0.29, −0.06, 0.93) in the other. The least direct gap within one spin lies at a point near k = (0, 0, 1.29). Here k is in the reciprocal axes of the conventional cell."]}, "run_times": {"relaxation_and_ground_state": ["The learned potential PET-OMat, first guess at the structure, which DFT may not use (10 atoms): 9 s on 4 vCPUs (AMD EPYC).", "r²SCAN+U single point, 7 runs: from 6 s (10 atoms, 50 k-points, light settings) to 35 s (20 atoms, 25 k-points, spin-polarised, light settings) on 4 vCPUs (Intel Xeon), summing to 2.8 min.", "r²SCAN+U single point, 6 runs (spin-polarised): from 11 s (20 atoms, 32 k-points, light settings) to 85 s (20 atoms, 196 k-points) on 16 vCPUs (Intel Xeon), summing to 3.3 min.", "r²SCAN+U search for the lowest filling of the orbitals, 2 runs (10 atoms, 16 k-points, spin-polarised, light settings): 13 to 90 s each on 4 vCPUs (Intel Xeon).", "r²SCAN+U relaxation (10 atoms, 4×4×4 k-mesh, spin-polarised, 6 steps): 27 s on 16 vCPUs (AMD EPYC).", "r²SCAN+U single point with band energies, 3 runs (10 atoms, 392 k-points, spin-polarised): from 26 s (bands at 7 k-points) to 48 s (bands at 81 k-points) on 16 vCPUs (Intel Xeon), summing to 1.8 min.", "r²SCAN+U single point with band energies (10 atoms, 50 k-points, bands at 14 k-points, spin-polarised): 31 s on 4 vCPUs (Intel Xeon).", "r²SCAN+U+SOC single point with band energies, 2 runs (10 atoms, 50 k-points): 34 s (bands at 14 k-points) and 2.6 min (with a search for the band edges over many further k-points) on 16 vCPUs (Intel Xeon).", "Together these used 2.7 vCPU-hours."]}}